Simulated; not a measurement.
{"formula": "TiO2", "space_group": "P4_2/mnm", "property": "electronic permittivity and Born charges", "method": {"name": "HSE06 perturbation theory, with the ions held, on the structure from r²SCAN", "program": "dft", "known_error": "In our tests of HSE06 on 19 crystals without moments, the electronic permittivity was typically 2% from the measured one, and at worst 35% too low."}, "notes": ["The indices and the reflectance, at normal incidence, hold well below the gap and above the vibrations, and the polarisability is by Clausius and Mossotti's relation. A single permittivity is a mean over directions, and the single index and the reflectance follow from the mean electronic permittivity. The principal indices are listed lowest first, and the birefringence is their spread.", "Tensors have x along a and y in the plane of a and b, and a Born tensor is that of the atom at its site's listed position, with a row for each direction of the field.", "The structure's stability wasn't tested in HSE06.", "The remaining notes are on the crystal's structure and ground state.", "A real form can lie above another if it is made at high pressure or temperature. DFT can also misrank two forms, as r²SCAN puts rutile above anatase, and hcp Co above bcc.", "The gap in r²SCAN is typically 20 to 30% too narrow, by our tests."], "values": {"electronic_permittivity": 6.04, "refractive_index": 2.46, "principal_refractive_indices": [2.388, 2.388, 2.594], "birefringence": 0.207, "reflectance_below_the_gap": 0.178, "electronic_polarisability_Å3_per_formula_unit": 4.67, "electronic_permittivity_tensor": [[5.7, 0, 0], [0, 5.7, 0], [0, 0, 6.73]], "born_charges_e": [{"site": "Ti", "mean": 6.37, "tensor": [[5.95, 0.9, 0], [0.9, 5.95, 0], [0, 0, 7.21]]}, {"site": "O", "mean": -3.18, "tensor": [[-2.97, -1.66, 0], [-1.66, -2.97, 0], [0, 0, -3.6]]}]}, "measured": ["The measured refractive index is 2.67, for light of 2,000 nm polarised along c, by minimum deviation in a prism, on a single crystal (Bond, Journal of Applied Physics, 1965).", "The measured refractive index is 2.424, for light of 2,000 nm polarised in the basal plane, by minimum deviation in a prism, on a single crystal (Bond, Journal of Applied Physics, 1965).", "An index that is measured with visible or near-infrared light lies above its long-wavelength limit, and the more so the nearer the light is to the gap.", "Measured: electronic permittivity 6.34 (average over crystal directions).", "Measured: electronic permittivity 7 (rutile).", "Measured: electronic permittivity 7.37 (rutile, weighted mean over directions).", "Measured: refractive index 2.7 (rutile, in air).", "Measured: refractive index 2.75 (rutile, visible light).", "Measured: refractive index 2.71 (rutile, average).", "Measured: size of the birefringence 0.287 (rutile, visible).", "Measured: size of the birefringence 0.275 (rutile, at 589 nm).", "Measured: size of the birefringence 0.2871 (rutile, single crystal, at 589 nm, positive uniaxial)."], "structure": {"cell": {"a": 4.597, "c": 2.953}, "sites": [["Ti", "2a", 0, 0, 0], ["O", "4f", 0.3046, 0.3046, 0]], "relaxed_in": "r²SCAN", "starting_structure": "a measured one from the Crystallography Open Database"}, "ground_state": {"method": "r²SCAN", "program": "dft", "energy_above_hull_meV_per_atom": 14, "magnetic_order": "none"}, "notes_on_the_results": {"notes": ["The remaining notes are on the crystal's structure and ground state.", "The crystal lies 14 meV per atom above another structure of this formula, a measured one (COD 7206075) in space group I4_1/amd."]}, "run_times": {"this_property": ["HSE06 single point (6 atoms, 72 k-points): 19 s on 16 vCPUs (Intel Xeon).", "HSE06 DFPT permittivity and Born charges with their ground state (6 atoms, 72 k-points, 288-point k-mesh for the field's response in a reduced basis, 36-point k-mesh for the exact exchange in that response): 7.5 min on 16 vCPUs (Intel Xeon).", "Together these used 2.1 vCPU-hours."]}}